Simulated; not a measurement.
{"formula": "PbPa2O7", "space_group": "R-3m", "property": "effective masses", "method": {"name": "r²SCAN without spin–orbit coupling or phonons, as the bare bands' conductivity masses, averaged over each edge's carriers at 300 K", "program": "The DFT code and BoltzTraP2 26.3.1"}, "notes": ["A carrier's mass is the harmonic mean over directions.", "The distance to the next band is the least at one k-point, among the states within 0.1 eV of the edge.", "Values are capped at 50 mₑ. A heavier mass is only rough, and the interpolation's noise can make it far too light.", "In reality an actinide's 5f bands are much changed by spin–orbit coupling and by correlation, which are left out, so the figures for any edge that is made of them are only a rough guide.", "Coordinates of k are in the reciprocal axes of the conventional cell.", "The remaining notes are on the crystal's structure and ground state.", "Few compounds of Pa have been made, so a missing competing phase is likelier than usual.", "Where empty 5f levels set the gap, that in r²SCAN can be far narrower than a hybrid functional's, and we haven't tested it against measurement."], "caution": "Some of these results are doubtful; see the notes after them.", "values": {"electron_mass_mₑ": 1.4, "electron_masses_by_direction_mₑ": {"in the ab plane": 0.94, "along c": "over 50"}, "electron_density_of_states_mass_mₑ": 2.2, "effective_density_of_conduction_states_at_300_K_per_cm3": 8.3e+19, "conduction_bottom_at": "zone-boundary point k = (0, 0, 1.5)", "distance_to_the_next_conduction_band_eV": 2.53, "hole_mass_mₑ": 4.3, "hole_masses_by_direction_mₑ": {"in the ab plane": 3.3, "along c": 11}, "hole_density_of_states_mass_mₑ": 18, "effective_density_of_valence_states_at_300_K_per_cm3": 1.9e+21, "valence_top_at": "near k = (0.32, 0, 1.03)", "distance_to_the_next_valence_band_eV": 0.18}, "structure": {"cell": {"a": 3.829, "c": 31.491}, "sites": [["Pb", "3a", 0, 0, 0], ["Pa", "6c", 0, 0, 0.4336], ["O", "3b", 0, 0, 0.5], ["O", "6c", 0, 0, 0.0732], ["O", "6c", 0, 0, 0.2203], ["O", "6c", 0, 0, 0.3572]], "relaxed_in": "r²SCAN", "starting_structure": "a calculated one from the Alexandria database"}, "ground_state": {"method": "r²SCAN", "program": "dft", "energy_above_hull_meV_per_atom": 72, "magnetic_order": "none"}, "notes_on_the_results": {"notes": ["Electrons, whose edge lies at the zone-boundary point k = (0, 0, 1.5): 0.94 mₑ in the ab plane and 240 along c, with a harmonic mean of 1.41. Their density-of-states mass, with all bands and valleys, is 2.23 mₑ. At the edge's own wavevector, the next band lies 2.64 eV higher. Among the states within 0.1 eV of the edge, that vertical distance falls to about 2.53 eV."], "on_the_method": {"known_error": "We have no test on bands as narrow as its holes', whose masses depend strongly on the functional, and whose real carriers often hop as small polarons."}}, "run_times": {"this_property": ["r²SCAN single point with band energies, 2 runs (10 atoms, 100 k-points): 8 s (bands at 1 k-point) and 9 s (bands at 49 k-points) on 4 vCPUs (Intel Xeon).", "r²SCAN single point with band energies, 4 runs (10 atoms, 100 k-points): from 7 s (bands at 261 k-points) to 13 s (bands at 320 k-points) on 16 vCPUs, summing to 41 s.", "BoltzTraP2, band interpolation and Boltzmann transport (10 atoms, 4 bands, 562 irreducible k-points): 10 s on 4 vCPUs (AMD EPYC).", "Together these used 13 vCPU-minutes."]}}